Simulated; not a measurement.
{"formula": "K2MoO2(PO4)", "space_group": "Fmm2", "property": "orbital make-up of the electronic states", "method": {"name": "r²SCAN+U (U = 2.7 eV on Mo), with Löwdin's projections of the states", "program": "our DFT code", "known_error": "In our tests on eleven compounds of Cr to Ni, VASP's U, which acts on other orbitals than our DFT code's, gave the d states 1 to 9 points more of the valence edge, in one made the lowest empty state another band's, and moved the d states' centre up by up to 0.4 eV and the anion's p down by up to 0.6 in the five where those were compared, while another choice of orbitals often changes a share by 10 to 60% of itself."}, "notes": ["Our DFT code projects the states on free atoms' orbitals, made orthogonal by Löwdin's method, and our own script averages over energy, so counts and shares are approximate.", "A shell's centre is the mean energy of the middle 80% of its filled states, over all its element's atoms, and its marks are the means around their 10% and 90% points. Its count includes its share of the bonds, so a formally empty shell has one too.", "What a shell has below the lowest energy that is counted, as in the 2s bands of N, O and F, is left out, so its count can be short.", "Energies are from the valence-band top, and states are counted down to −12 eV, or −17 for K 3p. A shell may have gaps between its marks, so its centre is a mean and needn't be a level. Weight in a distant band can pull a mark far out, and the centre too.", "The U lowers the filled states of the shell that it acts on and raises the empty ones, so these figures depend on its size.", "The shares of the highest filled and the lowest empty state are means over any states that are degenerate with them. Those within 0.3 eV can differ, since a flatter band nearby can outweigh that state.", "The rest of the states lies in shells that aren't named, such as most elements' outer s, or in no orbital, as between the atoms. Most metals' empty p shells aren't projected on, so their neighbours' counts and shares take in part of that weight.", "The remaining notes are on the crystal's structure and ground state.", "The gap in r²SCAN+U may be too narrow, but a U on Mo or W can also open a gap in a crystal that is really a metal.", "r²SCAN+U can choose the wrong magnetic order, or give one to a crystal that really has none.", "A U can give moments to a compound with one d electron that really has none, as it does the metal SrVO₃, and VO₂, whose ions really pair."], "caution": "The crystal's structure or ground state is in some doubt; see the notes after the results.", "values": {"filled_shells": {"K 3p": {"electrons_per_atom": 6.0, "centre_eV": -12.66, "lower_mark_eV": -13.0, "upper_mark_eV": -12.5}, "Mo 4d": {"electrons_per_atom": 3.6, "centre_eV": -4.12, "lower_mark_eV": -6.6, "upper_mark_eV": -0.7}, "P 3p": {"electrons_per_atom": 1.0, "centre_eV": -6.28, "lower_mark_eV": -7.0, "upper_mark_eV": -3.7}, "O 2p": {"electrons_per_atom": 4.9, "centre_eV": -3.6, "lower_mark_eV": -6.8, "upper_mark_eV": -1.8}}, "shares_within_0.3_eV_of_the_valence_band_top_percent": {"O 2p": 48, "Mo 4d": 47, "P 3p": 1, "the rest": 4}, "shares_within_0.3_eV_of_the_conduction_band_bottom_percent": {"Mo 4d": 59, "O 2p": 33, "P 3p": 1, "the rest": 6}, "shares_of_the_highest_filled_state_percent": {"O 2p": 49, "Mo 4d": 47, "P 3p": 1, "the rest": 4}, "shares_of_the_lowest_empty_state_percent": {"Mo 4d": 59, "O 2p": 32, "P 3p": 2, "the rest": 8}}, "structure": {"cell": {"a": 6.663, "b": 11.862, "c": 7.2}, "sites": [["K", "8b", 0.25, 0.25, 0], ["Mo", "4a", 0, 0, 0.1294], ["P", "4a", 0, 0, 0.7286], ["O", "8c", 0, 0.1016, 0.8627], ["O", "8c", 0, 0.1307, 0.2457], ["O", "8d", 0.186, 0, 0.6021]], "relaxed_in": "r²SCAN+U (U = 2.7 eV on Mo)", "starting_structure": "a calculated one from the Alexandria database"}, "ground_state": {"method": "r²SCAN+U", "program": "our DFT code", "energy_above_hull_meV_per_atom": 39, "magnetic_order": "antiferromagnetic"}, "notes_on_the_results": {"notes": ["The highest energy at which K 3p holds most of the states is −12.34 eV, and the next band begins 3.00 eV above that.", "The remaining notes are on the crystal's structure and ground state.", "The electrons with a U may settle in several states, and this is the lowest that a search found in this cell."]}, "run_times": {"this_property": ["Our DFT code, r²SCAN+U single point with density of states (20 atoms, 4×4×4 k-mesh, 9×9×9 k-mesh for the density of states, spin-polarised): 83 s on 16 vCPUs (Intel Xeon)."]}}